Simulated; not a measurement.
{"subject": "A step of wet etching: the Si–Si bond of SiF–Si at a corner of a ten-atom cage cut from silicon and capped with H, as on a (111) face, attacked in water by HF with H₃O⁺, with 3 further water molecules", "context": "The cluster is a free molecule that stands for one site of silicon, with no lattice to hold it. The etchant is met in acidified HF. Clusters and etchants are crossed systematically, so this needn't be a workable etch, and one step's rate isn't a film's etch rate.", "cluster_smiles": "F[Si:1]12[SiH2][SiH]3[SiH2][SiH]([SiH2][SiH]([SiH2]3)[SiH2:2]1)[SiH2]2", "etchant_smiles": "[FH:3].[OH3+]", "numbered_atoms": "1 is the centre, 2 leaves it, and 3 or an atom like it attacks. Protons on N, O, S and halogens are free to move, so the names are of the starting forms.", "total_charge": 1, "method": {"search": "A learned potential (OrbMol-v2), with a correction for the solvent that we fitted to DFT, searched at random for the complexes, intermediates and saddles, with protons passing directly or by way of the other molecules. It kept only paths on which the named etchant breaks the named bond, though a water may bind the centre too, and which leave the cluster's other bonds whole. So an attack by another of the molecules, on another bond or on a capping group may be faster. Most of that search ran on a quicker network that we taught to copy the potential, which then refined the lowest. All structures are closed shells, so no path by way of radicals, or of the solid's own electrons and holes, was searched.", "structures_and_vibrations": "B3LYP-D4 in PySCF, in a C-PCM continuum of water with SMD's radii (but at least 2 Å for metals), then converged the lowest candidates, followed each saddle downhill to both its ends by relaxations in short steps, and gave the vibrations, by differences of its forces. Its basis is def2-SVP on H to F, and def2-TZVP on heavier atoms without the main groups' f functions, with diffuse functions on N, chalcogens and halogens. Every structure, vibration and energy here is from DFT or beyond. ", "energies": "Final energies are single points by PySCF, in the def2-TZVPD basis with density fitting, in SMD's continuum of water at 25 °C, with SMD18's radii for Br and I and at least 2 Å for each metal. Elements past Kr have def2's scalar-relativistic core potentials, and there is no other relativity, no spin–orbit coupling and no counterpoise correction. The second continuum is C-PCM, with 1.2 times the van der Waals radii (1.32 Å for H, and at least 2.4 Å for metals) and no surface tensions. The values in a vacuum are on the same structures. There most ions with two or more negative charges don't bind their last electrons, which only the basis holds in. CCSD(T) is a composite estimate of its basis limit in a vacuum, with ωB97M-V's solvation energy added: Hartree–Fock in quadruple zeta, MP2's correlation extrapolated from triple and quadruple zeta (both by PySCF), and Psi4's DLPNO-CCSD(T) less its local MP2 in triple zeta, with its normal cut-offs, but for a tight one on pairs and looser ones on triples. The bases are jun-cc-pV(n+d)Z for H, B to F and Al to Cl, cc-pwCVnZ for the d block, and aug-cc-pwCVnZ less its highest diffuse shell for the heavier p block, with core potentials from Cu on. The d block's outer cores and the heavier p block's d shells are correlated, and other cores are frozen. On 14 small reactions of ours, the local approximation was 0.014 eV (0.6% of their mean size) from canonical CCSD(T) on average, and at most 0.04 eV (3%), and bound every complex a little too weakly.", "charges_and_bond_orders": "Charges, Wiberg's bond orders (both in intrinsic atomic orbitals) and frontier levels are ωB97M-V's in SMD. Atoms are numbered by their lines in that point's own structure, and angles are in degrees.", "free_energies": "A free energy adds to each method's energy the zero-point and thermal terms of a rigid rotor and harmonic oscillator, with Grimme's free-rotor entropy for soft modes, at 1 mol/L. Each state is the lowest arrangement that was found for it, with no symmetry number or entropy of conformers, so values are for one bond. Changes of conformer and of hydrogen bonds, the moves of protons away from an intermediate's centre or within the reactants' and products' complexes, and a metal's uptake of water are all taken to be fast.", "barriers_and_rates": "The barrier is the largest rise in free energy along the path, from the separate reactants, their complex, or any intermediate that is reached before that rise's top. B3LYP-D4, with estimated thermal terms, judges which minima off the path are so reached. But where such a minimum seemed deep enough to raise the barrier, and its way in lay within about 30 kJ/mol of that top, ωB97M-V at 25 °C settles it for all methods. Every method's barrier is along the path that is lowest by ωB97M-V, which needn't be its own lowest. Rates are Eyring's, with no tunnelling or recrossing. The continuum is that of pure water at 25 °C at every temperature, which is a rough stand-in for a hot or concentrated bath, and its own entropy is counted in the energy. Bringing molecules together costs a gas's entropy here, so a barrier from the separate reactants probably grows too fast with temperature, by roughly 15 kJ/mol in 100 K, and these rates give no reliable activation energy."}, "known_errors": "These calculations missed their check against measurements, in every method. On 31 measured rates of molecules in water, ωB97M-V's barriers are 13 kJ/mol (17%) off on average, which is over a hundredfold in rate. It orders 49 of 53 clearly different pairs of molecules' rates rightly, but its differences are about as far off as the measured ones are large. Against 19 etch rates of Si, Ge and their compounds, each taken as one site's barrier, it's 27 kJ/mol (30%) off, and orders only 16 of 21 clear pairs rightly, so it doesn't predict selectivities. Its 22 activation energies are 30 kJ/mol (51%) too low on average. No molecule tested an oxidation, fluoride's attack on Si, or any bond of Si or Ge but Si–O, and nothing tested HfO₂, ZrO₂, a low-k film or any III–V compound but AlN. For Si–Si and Si–H bonds, ωB97M-V's barriers are 4 kJ/mol (5%) off on average against five etch rates of silicon, in baths with no oxidant. In our own tests, three new searches in place of the one, with an earlier and less thorough way of following them up, moved 102 barriers by 4 kJ/mol (6%) on average, 13 of them by over 10, and by at most 26. Converging and vibrating the structures again in a triple-zeta basis on every atom moved 21 smaller cases' barriers by 1.2 kJ/mol (1.4%) on average, and by at most 4. The forces leave out the grid's response. Adding it, on a finer grid, moved 34 structures' free energies by 0.3 kJ/mol on average (0.4% of a typical barrier), and by at most 3.", "separate_reactants": {"about": "The zero of every level is the cluster alone at 1 mol/L, and the etchant together with its waters at 1 mol/L, each in the continuum. That leaves out the coming together of HF and H₃O⁺ from a dilute bath, whose free energy is +21 kJ/mol by ωB97M-V at 1 mol/L, from three waters round each.", "cluster": {"centre": "Si2", "centre's_charge": 0.58, "centre's_neighbours": [{"atoms": "Si2–Si10", "group": "SiH₂(Si), which leaves", "length_ang": 2.349, "bond_order": 0.96, "charge": 0.2}, {"atoms": "Si2–F1", "group": "F", "length_ang": 1.654, "bond_order": 0.59, "charge": -0.59, "hydrogen_bonds_accepted": 0, "angle_from_the_leaving_atom": 108}, {"atoms": "Si2–Si3", "group": "SiH₂(Si)", "length_ang": 2.35, "bond_order": 0.96, "charge": 0.2, "angle_from_the_leaving_atom": 110}, {"atoms": "Si2–Si11", "group": "SiH₂(Si)", "length_ang": 2.35, "bond_order": 0.96, "charge": 0.2, "angle_from_the_leaving_atom": 110}], "highest_filled_eV": -9.364, "lowest_empty_eV": -0.008}, "etchant_with_its_waters": {"molecules": "HF + H₃O⁺ + 3 H₂O", "highest_filled_eV": -12.274, "imaginary_modes_counted_as_real_per_cm": ["30i"]}}, "mechanism": "associative: the centre takes a new group, and the bond breaks afterwards", "lowest_path_found": [{"point": "the reactants' complex", "molecules": "Si₁₀H₁₅F + HF + H₃O⁺ + 3 H₂O", "free_energy_at_25_C_kJ_per_mol": {"ωB97M-V": 31.1, "PBE0-D3(BJ)": 27.6, "r²SCAN-D4": 32.5, "LC-ωPBE-D3(BJ)": 30.2, "ωB97M-V in C-PCM": 38.0}, "energy_without_thermal_terms_by_ωB97M-V_kJ_per_mol": -27.7, "centre": "Si2", "centre's_charge": 0.54, "centre's_neighbours": [{"atoms": "Si2–Si10", "group": "SiH₂(Si), which leaves", "length_ang": 2.347, "bond_order": 0.97, "charge": 0.21}, {"atoms": "Si2–F1", "group": "F", "length_ang": 1.674, "bond_order": 0.57, "charge": -0.56, "hydrogen_bonds_accepted": 1, "angle_from_the_leaving_atom": 108}, {"atoms": "Si2–Si3", "group": "SiH₂(Si)", "length_ang": 2.349, "bond_order": 0.97, "charge": 0.21, "angle_from_the_leaving_atom": 111}, {"atoms": "Si2–Si11", "group": "SiH₂(Si)", "length_ang": 2.348, "bond_order": 0.97, "charge": 0.22, "angle_from_the_leaving_atom": 111}]}, {"point": "saddle 1", "what": "Between the two ends of its descents, Si2–F12 forms and H36 moves from F12 to O14.", "unstable_mode_per_cm": "100i", "that_mode_mostly_changes": ["Si2–F12", "F12–H36"], "free_energy_at_25_C_kJ_per_mol": {"ωB97M-V": 78.8, "PBE0-D3(BJ)": 85.2, "r²SCAN-D4": 83.9, "LC-ωPBE-D3(BJ)": 87.6, "ωB97M-V in C-PCM": 98.8}, "energy_without_thermal_terms_by_ωB97M-V_kJ_per_mol": 10.3, "centre": "Si2", "centre's_charge": 0.71, "centre's_neighbours": [{"atoms": "Si2–Si10", "group": "SiH₂(Si), which leaves", "length_ang": 2.434, "bond_order": 0.84, "charge": 0.1}, {"atoms": "Si2–F1", "group": "F", "length_ang": 1.697, "bond_order": 0.53, "charge": -0.56, "hydrogen_bonds_accepted": 1, "angle_from_the_leaving_atom": 90}, {"atoms": "Si2–Si3", "group": "SiH₂(Si)", "length_ang": 2.35, "bond_order": 0.95, "charge": 0.18, "angle_from_the_leaving_atom": 98}, {"atoms": "Si2–Si11", "group": "SiH₂(Si)", "length_ang": 2.35, "bond_order": 0.95, "charge": 0.21, "angle_from_the_leaving_atom": 97}, {"atoms": "Si2–F12", "group": "F", "length_ang": 2.002, "bond_order": 0.26, "charge": -0.61, "hydrogen_bonds_accepted": 1, "angle_from_the_leaving_atom": 171}], "other_changing_bonds": [{"atoms": "F12–H36", "length_ang": 1.335, "bond_order": 0.25}, {"atoms": "O14–H36", "length_ang": 1.07, "bond_order": 0.57}]}, {"point": "intermediate 1", "what": "an adduct", "molecules": "Si₁₀H₁₅F₂⁻ + 2 H₃O⁺ + 2 H₂O", "free_energy_at_25_C_kJ_per_mol": {"ωB97M-V": 75.4, "PBE0-D3(BJ)": 82.0, "r²SCAN-D4": 80.6, "LC-ωPBE-D3(BJ)": 85.1, "ωB97M-V in C-PCM": 96.5}, "energy_without_thermal_terms_by_ωB97M-V_kJ_per_mol": 8.7, "centre": "Si2", "centre's_charge": 0.74, "centre's_neighbours": [{"atoms": "Si2–Si10", "group": "SiH₂(Si), which leaves", "length_ang": 2.446, "bond_order": 0.82, "charge": 0.09}, {"atoms": "Si2–F1", "group": "F", "length_ang": 1.703, "bond_order": 0.52, "charge": -0.57, "hydrogen_bonds_accepted": 1, "angle_from_the_leaving_atom": 88}, {"atoms": "Si2–Si3", "group": "SiH₂(Si)", "length_ang": 2.352, "bond_order": 0.94, "charge": 0.18, "angle_from_the_leaving_atom": 97}, {"atoms": "Si2–Si11", "group": "SiH₂(Si)", "length_ang": 2.352, "bond_order": 0.94, "charge": 0.21, "angle_from_the_leaving_atom": 97}, {"atoms": "Si2–F12", "group": "F", "length_ang": 1.933, "bond_order": 0.3, "charge": -0.6, "hydrogen_bonds_accepted": 1, "angle_from_the_leaving_atom": 170}]}, {"point": "saddle 2", "what": "Between the two ends of its descents, Si2–Si10 breaks and H37 moves from O14 to Si10.", "unstable_mode_per_cm": "55i", "that_mode_mostly_changes": ["Si2–Si10", "Si10–H37"], "free_energy_at_25_C_kJ_per_mol": {"ωB97M-V": 120.7, "PBE0-D3(BJ)": 131.1, "r²SCAN-D4": 127.4, "LC-ωPBE-D3(BJ)": 144.2, "ωB97M-V in C-PCM": 145.9}, "energy_without_thermal_terms_by_ωB97M-V_kJ_per_mol": 59.1, "centre": "Si2", "centre's_charge": 1.12, "centre's_neighbours": [{"atoms": "Si2–Si10", "group": "SiH₂(Si), which leaves", "length_ang": 3.686, "bond_order": 0.09, "charge": -0.29}, {"atoms": "Si2–F1", "group": "F", "length_ang": 1.646, "bond_order": 0.59, "charge": -0.59, "hydrogen_bonds_accepted": 0, "angle_from_the_leaving_atom": 176}, {"atoms": "Si2–Si3", "group": "SiH₂(Si)", "length_ang": 2.356, "bond_order": 0.94, "charge": 0.17, "angle_from_the_leaving_atom": 75}, {"atoms": "Si2–Si11", "group": "SiH₂(Si)", "length_ang": 2.359, "bond_order": 0.94, "charge": 0.18, "angle_from_the_leaving_atom": 79}, {"atoms": "Si2–F12", "group": "F", "length_ang": 1.65, "bond_order": 0.59, "charge": -0.56, "hydrogen_bonds_accepted": 1, "angle_from_the_leaving_atom": 83}], "other_changing_bonds": [{"atoms": "Si10–H37", "length_ang": 2.167, "bond_order": 0.21}, {"atoms": "O14–H37", "length_ang": 1.047, "bond_order": 0.64}]}, {"point": "the products' complex", "molecules": "Si₁₀H₁₆F₂ + H₃O⁺ + 3 H₂O", "free_energy_at_25_C_kJ_per_mol": {"ωB97M-V": -61.8, "PBE0-D3(BJ)": -33.3, "r²SCAN-D4": -42.5, "LC-ωPBE-D3(BJ)": -43.4, "ωB97M-V in C-PCM": -59.0}, "energy_without_thermal_terms_by_ωB97M-V_kJ_per_mol": -108.1, "centre": "Si2", "centre's_charge": 1.14, "centre's_neighbours": [{"atoms": "Si2–Si10", "group": "SiH₃(Si), which leaves", "length_ang": 4.245, "bond_order": 0, "charge": 0.42}, {"atoms": "Si2–F1", "group": "F", "length_ang": 1.638, "bond_order": 0.61, "charge": -0.56, "hydrogen_bonds_accepted": 1}, {"atoms": "Si2–Si3", "group": "SiH₂(Si)", "length_ang": 2.364, "bond_order": 0.94, "charge": 0.17}, {"atoms": "Si2–Si11", "group": "SiH₂(Si)", "length_ang": 2.361, "bond_order": 0.94, "charge": 0.19}, {"atoms": "Si2–F12", "group": "F", "length_ang": 1.642, "bond_order": 0.61, "charge": -0.57, "hydrogen_bonds_accepted": 1}], "imaginary_modes_counted_as_real_per_cm": ["11i"]}], "barrier": {"at_25_C_kJ_per_mol": {"ωB97M-V": 120.7, "PBE0-D3(BJ)": 131.1, "r²SCAN-D4": 127.4, "LC-ωPBE-D3(BJ)": 144.2, "ωB97M-V in C-PCM": 145.9}, "range_over_the_methods_kJ_per_mol": 25.2, "that_range_as_percent_of_ωB97M-V's_barrier": 21, "by_ωB97M-V_it_runs": "from the separate reactants to saddle 2", "its_parts_by_ωB97M-V_kJ_per_mol": {"energy_in_a_vacuum": 115.1, "the_continuum": -56.0, "zero_point_energy": 7.7, "thermal_enthalpy": 2.5, "minus_T_times_entropy": 51.4}, "the_same_rise_by_the_structures'_B3LYP-D4_kJ_per_mol": 148.0}, "rates": [{"celsius": 25, "barrier_by_ωB97M-V_kJ_per_mol": 120.7, "log10_of_the_rate_per_second_with_1_mol_per_L_of_etchant_with_its_parts_together": {"ωB97M-V": -8.4, "PBE0-D3(BJ)": -10.2, "r²SCAN-D4": -9.5, "LC-ωPBE-D3(BJ)": -12.5, "ωB97M-V in C-PCM": -12.8}}, {"celsius": 80, "barrier_by_ωB97M-V_kJ_per_mol": 131.0, "log10_of_the_rate_per_second_with_1_mol_per_L_of_etchant_with_its_parts_together": {"ωB97M-V": -6.5, "PBE0-D3(BJ)": -8.0, "r²SCAN-D4": -7.5, "LC-ωPBE-D3(BJ)": -10.0, "ωB97M-V in C-PCM": -10.2}}], "another_path": {"mechanism": "associative: the centre takes a new group, and the bond breaks afterwards", "points": ["the reactants' complex", "saddle 1", "intermediate 1", {"point": "held point 1", "what": "No lower saddle was found for this part, in which Si2–Si10 breaks. In its place this is the structure relaxed with Si2–Si10 held apart, from which DFT falls to the bonded side when it's let go.", "force_left_on_that_bond_eV_per_ang": 0.02, "free_energy_at_25_C_kJ_per_mol": {"ωB97M-V": 123.1, "PBE0-D3(BJ)": 135.2, "r²SCAN-D4": 131.9, "LC-ωPBE-D3(BJ)": 147.1, "ωB97M-V in C-PCM": 151.2}, "energy_without_thermal_terms_by_ωB97M-V_kJ_per_mol": 61.4, "centre": "Si2", "centre's_charge": 1.14, "centre's_neighbours": [{"atoms": "Si2–Si10", "group": "SiH₂(Si), which leaves", "length_ang": 3.819, "bond_order": 0.07, "charge": -0.31}, {"atoms": "Si2–F1", "group": "F", "length_ang": 1.638, "bond_order": 0.61, "charge": -0.57, "hydrogen_bonds_accepted": 1, "angle_from_the_leaving_atom": 91}, {"atoms": "Si2–Si3", "group": "SiH₂(Si)", "length_ang": 2.356, "bond_order": 0.94, "charge": 0.17, "angle_from_the_leaving_atom": 73}, {"atoms": "Si2–Si11", "group": "SiH₂(Si)", "length_ang": 2.352, "bond_order": 0.94, "charge": 0.17, "angle_from_the_leaving_atom": 73}, {"atoms": "Si2–F12", "group": "F", "length_ang": 1.645, "bond_order": 0.59, "charge": -0.59, "hydrogen_bonds_accepted": 0, "angle_from_the_leaving_atom": 168}], "other_imaginary_modes_counted_as_real_per_cm": ["67i"]}, {"point": "intermediate 2", "what": "an intermediate with the bond broken and a new group on the centre", "molecules": "Si₁₀H₁₅F₂⁻ + 2 H₃O⁺ + 2 H₂O", "free_energy_at_25_C_kJ_per_mol": {"ωB97M-V": 115.0, "PBE0-D3(BJ)": 125.4, "r²SCAN-D4": 123.2, "LC-ωPBE-D3(BJ)": 140.7, "ωB97M-V in C-PCM": 144.8}, "energy_without_thermal_terms_by_ωB97M-V_kJ_per_mol": 45.4, "centre": "Si2", "centre's_charge": 1.13, "centre's_neighbours": [{"atoms": "Si2–Si10", "group": "SiH₂(Si), which leaves", "length_ang": 3.751, "bond_order": 0.04, "charge": -0.22}, {"atoms": "Si2–F1", "group": "F", "length_ang": 1.644, "bond_order": 0.6, "charge": -0.59, "hydrogen_bonds_accepted": 0, "angle_from_the_leaving_atom": 173}, {"atoms": "Si2–Si3", "group": "SiH₂(Si)", "length_ang": 2.356, "bond_order": 0.94, "charge": 0.19, "angle_from_the_leaving_atom": 79}, {"atoms": "Si2–Si11", "group": "SiH₂(Si)", "length_ang": 2.356, "bond_order": 0.94, "charge": 0.17, "angle_from_the_leaving_atom": 76}, {"atoms": "Si2–F12", "group": "F", "length_ang": 1.656, "bond_order": 0.58, "charge": -0.56, "hydrogen_bonds_accepted": 1, "angle_from_the_leaving_atom": 74}]}, {"point": "saddle 3", "what": "Between the two ends of its descents, H33 moves from O14 to O16 and H37 moves from O16 to Si10.", "unstable_mode_per_cm": "350i", "that_mode_mostly_changes": ["O16–H33", "O14–H33"], "free_energy_at_25_C_kJ_per_mol": {"ωB97M-V": 111.2, "PBE0-D3(BJ)": 118.5, "r²SCAN-D4": 114.2, "LC-ωPBE-D3(BJ)": 131.3, "ωB97M-V in C-PCM": 135.0}, "energy_without_thermal_terms_by_ωB97M-V_kJ_per_mol": 58.8, "note": "By ωB97M-V, with the thermal terms, it lies under a neighbouring minimum, and so is no barrier from that side.", "centre": "Si2", "centre's_charge": 1.13, "centre's_neighbours": [{"atoms": "Si2–Si10", "group": "SiH₂(Si), which leaves", "length_ang": 3.749, "bond_order": 0.04, "charge": -0.18}, {"atoms": "Si2–F1", "group": "F", "length_ang": 1.643, "bond_order": 0.6, "charge": -0.59, "hydrogen_bonds_accepted": 0, "angle_from_the_leaving_atom": 173}, {"atoms": "Si2–Si3", "group": "SiH₂(Si)", "length_ang": 2.358, "bond_order": 0.94, "charge": 0.17, "angle_from_the_leaving_atom": 77}, {"atoms": "Si2–Si11", "group": "SiH₂(Si)", "length_ang": 2.357, "bond_order": 0.94, "charge": 0.19, "angle_from_the_leaving_atom": 79}, {"atoms": "Si2–F12", "group": "F", "length_ang": 1.654, "bond_order": 0.58, "charge": -0.56, "hydrogen_bonds_accepted": 1, "angle_from_the_leaving_atom": 73}], "other_changing_bonds": [{"atoms": "Si10–H37", "length_ang": 2.08, "bond_order": 0.29}, {"atoms": "O14–H33", "length_ang": 1.146, "bond_order": 0.48}, {"atoms": "O16–H33", "length_ang": 1.287, "bond_order": 0.35}, {"atoms": "O16–H37", "length_ang": 1.071, "bond_order": 0.59}]}, "the products' complex"], "barrier_at_25_C_kJ_per_mol": {"ωB97M-V": 123.1, "PBE0-D3(BJ)": 135.2, "r²SCAN-D4": 131.9, "LC-ωPBE-D3(BJ)": 147.1, "ωB97M-V in C-PCM": 151.2}}, "net_reaction": {"about": "That bond's reaction with the neutral reagent, between separate molecules in the continuum with no explicit water, each at 1 mol/L but for water, which is pure. Against eight measured equilibria, ωB97M-V's net reactions are 28 kJ/mol (109%) too favourable for the four in which HF replaces a borate's OH, and 6 (47%) off on average for the rest. Against the NBS tables (Wagman et al., J. Phys. Chem. Ref. Data 11, Suppl. 2, 1982), ωB97M-V in SMD hydrates a lone HF 14 kJ/mol (43%) too weakly, and a water 4 kJ/mol (16%) too strongly, which by itself makes the side with HF too high.", "smiles": "F + F[Si]12[SiH2][SiH]3[SiH2][SiH]([SiH2][SiH]([SiH2]3)[SiH2]1)[SiH2]2 >> F[Si]1(F)[SiH2][SiH]2[SiH2][SiH]([SiH3])[SiH2][SiH]([SiH2]2)[SiH2]1", "free_energy_at_25_C_kJ_per_mol": {"ωB97M-V": -88.4, "PBE0-D3(BJ)": -65.6, "r²SCAN-D4": -85.0, "LC-ωPBE-D3(BJ)": -69.6, "CCSD(T)": -80.1, "ωB97M-V in C-PCM": -88.0}, "energy_without_thermal_terms_by_ωB97M-V_kJ_per_mol": -114.7}, "other_saddles_or_held_points": {"about": "These are the structures' own B3LYP-D4 energies, with no thermal terms, above the reactants' complex. None is on the paths above.", "list": [{"between": ["the reactants' complex", "an adduct"], "is_a_saddle": true, "energy_kJ_per_mol": 88.7, "changing_bonds_ang": ["F–Si 1.77", "Si–O 2.01", "F–H 1.05", "O–H 1.33"]}, {"between": ["an adduct", "an adduct"], "is_a_saddle": true, "energy_kJ_per_mol": 98.7, "changing_bonds_ang": ["O–H 1.15", "O–H 1.28"]}, {"between": ["the products' complex", "an intermediate with the bond broken and nothing in its place"], "is_a_saddle": false, "energy_kJ_per_mol": 139.2, "changing_bonds_ang": ["Si–F 3.68"]}, {"between": ["the reactants' complex", "the products' complex"], "is_a_saddle": true, "energy_kJ_per_mol": 174.1, "changing_bonds_ang": ["Si–Si 2.62", "Si–F 2.84", "Si–H 1.78", "F–H 1.38"]}, {"between": ["the reactants' complex", "an intermediate with the bond broken and nothing in its place"], "is_a_saddle": true, "energy_kJ_per_mol": 186.1, "changing_bonds_ang": ["Si–Si 2.63", "Si–H 1.75", "F–H 1.39", "F–H 1.46", "O–H 1.03"]}]}, "starts_in_the_search": 8756, "series": ["A bond at a corner of a ten-atom cage cut from silicon and capped with H, as on a (111) face, in which what changes is the centre's groups", "Si–Si bonds of a centre with F in cages cut from silicon, in which what changes is the site", "SiF–Si at a corner of a ten-atom cage cut from silicon and capped with H, as on a (111) face with each etchant"], "structures_ang": {"the separate cluster": ["F 1.876 -2.134 2.765", "Si 1.092 -1.247 1.609", "Si -1.159 -1.917 1.536", "Si -2.263 -0.641 -0.101", "Si -1.252 -1.003 -2.188", "Si 1.004 -0.361 -2.099", "Si 1.149 1.914 -1.541", "Si 0.135 2.288 0.543", "Si -2.117 1.635 0.453", "Si 1.247 1.026 2.183", "Si 2.115 -1.638 -0.469", "H -1.791 -1.705 2.868", "H -1.241 -3.365 1.202", "H -3.694 -1.060 -0.152", "H -1.957 -0.202 -3.227", "H -1.356 -2.441 -2.560", "H 1.651 -0.600 -3.421", "H 0.465 2.729 -2.583", "H 2.577 2.332 -1.489", "H 0.230 3.733 0.900", "H -2.766 1.877 1.772", "H -2.832 2.444 -0.571", "H 0.624 1.248 3.517", "H 2.680 1.425 2.260", "H 2.031 -3.086 -0.804", "H 3.552 -1.252 -0.402"], "the reactants' complex": ["F 2.553 -0.754 -1.274", "Si 1.564 0.396 -0.564", "Si -0.156 0.919 -2.075", "Si -1.569 2.488 -1.046", "Si -0.339 4.423 -0.546", "Si 1.425 3.890 0.909", "Si 0.538 3.005 2.895", "Si -0.693 1.065 2.418", "Si -2.436 1.537 0.918", "Si 0.713 -0.528 1.418", "Si 2.844 2.309 -0.103", "F 1.343 -4.516 0.560", "O -0.969 -4.470 1.075", "O -0.478 -3.183 -2.681", "O 1.768 -3.352 -1.669", "O -2.168 -2.727 -0.599", "H 0.436 1.480 -3.320", "H -0.916 -0.311 -2.424", "H -2.681 2.817 -1.984", "H 0.197 5.015 -1.803", "H -1.225 5.429 0.101", "H 2.220 5.115 1.211", "H 1.638 2.679 3.844", "H -0.346 4.017 3.536", "H -1.251 0.489 3.676", "H -3.137 0.266 0.577", "H -3.421 2.461 1.544", "H 1.842 -0.885 2.320", "H -0.052 -1.759 1.100", "H 3.964 1.956 0.811", "H 3.411 2.852 -1.367", "H 0.297 -4.483 0.807", "H -1.435 -3.803 0.500", "H -1.111 -4.181 1.992", "H -1.129 -2.965 -1.964", "H -0.526 -2.447 -3.313", "H 0.791 -3.252 -2.124", "H 2.126 -2.449 -1.514", "H 1.640 -3.793 -0.770", "H -3.096 -2.939 -0.792", "H -2.176 -1.809 -0.282"], "saddle 1": ["F -2.301 -0.987 -0.533", "Si -0.727 -0.973 0.102", "Si 0.064 1.096 0.889", "Si 2.412 1.097 1.008", "Si 3.158 -0.838 2.106", "Si 2.618 -2.751 0.857", "Si 3.499 -2.571 -1.308", "Si 2.519 -0.706 -2.334", "Si 3.279 1.182 -1.170", "Si 0.176 -0.829 -2.153", "Si 0.284 -3.008 0.701", "F -1.746 -1.144 1.817", "O -3.620 2.446 1.368", "O -3.456 0.254 2.766", "O -2.171 2.564 -2.579", "O -3.623 1.281 -0.972", "H -0.352 2.156 -0.075", "H -0.490 1.473 2.219", "H 2.848 2.300 1.778", "H 4.634 -0.768 2.300", "H 2.531 -0.922 3.455", "H 3.180 -3.955 1.540", "H 3.192 -3.816 -2.067", "H 4.982 -2.426 -1.257", "H 2.955 -0.626 -3.760", "H 4.768 1.219 -1.134", "H 2.811 2.432 -1.832", "H -0.338 0.383 -2.871", "H -0.262 -1.985 -2.996", "H 0.010 -4.003 -0.376", "H -0.222 -3.587 1.976", "H -3.217 0.448 3.691", "H -4.423 2.965 1.551", "H -3.623 1.772 -0.087", "H -2.874 3.058 1.496", "H -2.689 -0.355 2.336", "H -3.506 1.136 2.267", "H -1.427 1.992 -2.841", "H -2.632 2.780 -3.407", "H -3.194 0.401 -0.820", "H -3.028 1.812 -1.651"], "intermediate 1": ["F -2.331 -0.926 -0.539", "Si -0.772 -0.956 0.147", "Si 0.100 1.097 0.892", "Si 2.448 1.035 0.996", "Si 3.146 -0.911 2.106", "Si 2.549 -2.818 0.875", "Si 3.426 -2.677 -1.294", "Si 2.488 -0.795 -2.328", "Si 3.314 1.076 -1.183", "Si 0.144 -0.847 -2.118", "Si 0.208 -3.011 0.735", "F -1.786 -1.084 1.788", "O -3.548 2.560 1.341", "O -3.388 0.431 2.812", "O -2.165 2.572 -2.640", "O -3.614 1.349 -0.981", "H -0.293 2.158 -0.081", "H -0.425 1.516 2.222", "H 2.921 2.230 1.756", "H 4.625 -0.880 2.295", "H 2.523 -0.967 3.459", "H 3.083 -4.030 1.565", "H 3.082 -3.919 -2.043", "H 4.912 -2.573 -1.251", "H 2.918 -0.737 -3.758", "H 4.804 1.067 -1.149", "H 2.887 2.337 -1.854", "H -0.336 0.373 -2.848", "H -0.329 -1.993 -2.958", "H -0.098 -4.007 -0.334", "H -0.299 -3.578 2.016", "H -2.690 -0.213 2.361", "H -2.791 3.164 1.438", "H -3.592 1.855 -0.105", "H -4.340 3.096 1.525", "H -3.439 1.297 2.276", "H -3.071 0.650 3.707", "H -1.424 1.986 -2.878", "H -2.630 2.748 -3.475", "H -3.195 0.465 -0.821", "H -3.022 1.859 -1.677"], "saddle 2": ["F 1.639 -0.693 -3.271", "Si 1.098 -0.459 -1.735", "Si -0.244 1.461 -1.984", "Si -2.501 0.878 -2.304", "Si -2.705 -1.349 -3.019", "Si -1.978 -2.814 -1.334", "Si -3.031 -2.381 0.717", "Si -2.600 -0.175 1.380", "Si -3.608 1.165 -0.259", "Si -0.274 0.209 1.621", "Si 0.354 -2.612 -1.121", "F 2.526 -0.084 -0.999", "O 4.085 0.606 2.708", "O 2.510 -1.280 1.945", "O 3.511 1.957 0.525", "O 1.633 3.478 1.140", "H 0.287 2.128 -3.207", "H -0.087 2.396 -0.845", "H -3.054 1.786 -3.350", "H -1.905 -1.570 -4.256", "H -4.133 -1.625 -3.342", "H -2.244 -4.218 -1.767", "H -2.503 -3.361 1.710", "H -4.491 -2.652 0.568", "H -3.391 0.057 2.631", "H -5.050 0.829 -0.435", "H -3.530 2.607 0.113", "H -0.328 1.726 1.702", "H -0.250 -0.064 3.116", "H 0.838 -2.990 0.230", "H 1.002 -3.523 -2.110", "H 5.013 0.342 2.833", "H 0.863 2.900 1.329", "H 3.153 -0.551 2.278", "H 3.812 1.029 3.541", "H 2.931 -1.729 1.186", "H 1.634 -0.819 1.606", "H 3.160 1.255 -0.069", "H 3.790 1.496 1.377", "H 2.710 2.613 0.760", "H 1.357 4.031 0.391"], "the products' complex": ["F -2.766 0.027 0.565", "Si -1.577 -0.108 -0.554", "Si 0.409 -0.831 0.506", "Si 2.312 -0.243 -0.751", "Si 1.708 0.156 -2.984", "Si 0.358 2.072 -3.132", "Si 1.439 3.933 -2.193", "Si 2.019 3.549 0.049", "Si 3.376 1.637 0.172", "Si 0.113 3.269 1.386", "Si -1.700 1.723 -2.038", "F -2.079 -1.403 -1.430", "O -1.975 -3.760 2.241", "O 0.505 -4.256 2.747", "O -2.380 -4.028 -0.282", "O -2.548 -1.389 3.067", "H 0.297 -2.312 0.583", "H 0.454 -0.275 1.882", "H 3.248 -1.403 -0.692", "H 2.933 0.349 -3.807", "H 0.963 -1.019 -3.516", "H 0.054 2.356 -4.563", "H 2.680 4.211 -2.969", "H 0.548 5.121 -2.299", "H 2.779 4.723 0.567", "H 3.734 1.351 1.588", "H 4.636 1.885 -0.584", "H 0.485 3.041 2.806", "H -0.796 4.440 1.296", "H -2.763 1.374 -3.020", "H -2.121 2.926 -1.276", "H -2.182 -2.805 2.550", "H -1.786 -0.980 3.510", "H -2.746 -0.801 2.316", "H -0.990 -3.959 2.423", "H -2.329 -3.184 -0.767", "H 1.068 -4.053 1.982", "H -2.145 -3.835 1.233", "H -3.265 -4.379 -0.475", "H 0.670 -5.193 2.942", "H -0.640 2.074 0.920"], "held point 1": ["F -2.462 -1.404 -0.230", "Si -0.958 -1.494 -0.873", "Si 0.616 -2.351 0.656", "Si 2.798 -1.921 -0.124", "Si 2.747 -1.579 -2.448", "Si 1.658 0.438 -2.952", "Si 2.639 2.210 -1.775", "Si 2.450 1.836 0.531", "Si 3.745 -0.069 0.962", "Si 0.238 1.436 1.265", "Si -0.608 0.323 -2.325", "F -1.146 -2.752 -1.917", "O -2.301 -0.075 2.581", "O -4.004 0.769 0.729", "O -2.551 -2.576 2.852", "O -2.787 2.882 0.087", "H 0.400 -3.829 0.617", "H 0.401 -1.897 2.049", "H 3.602 -3.148 0.156", "H 4.141 -1.527 -2.970", "H 2.053 -2.717 -3.116", "H 1.713 0.678 -4.424", "H 4.065 2.346 -2.192", "H 1.943 3.469 -2.169", "H 3.140 2.992 1.191", "H 3.794 -0.370 2.423", "H 5.155 0.080 0.499", "H 0.486 1.890 2.695", "H -0.345 2.771 0.775", "H -1.450 0.025 -3.519", "H -1.077 1.604 -1.743", "H -2.364 -1.113 2.668", "H -1.835 2.758 0.370", "H -1.453 0.173 2.074", "H -3.052 0.238 1.994", "H -3.878 0.059 0.072", "H -4.963 0.863 0.861", "H -2.686 -3.021 1.999", "H -1.762 -2.995 3.235", "H -3.316 2.009 0.321", "H -2.781 2.988 -0.885"], "intermediate 2": ["F 2.697 1.860 -1.881", "Si 1.277 1.525 -1.124", "Si 0.861 3.398 0.245", "Si 1.058 2.899 2.536", "Si 2.632 1.179 2.811", "Si 1.772 -0.834 1.970", "Si -0.293 -1.339 2.968", "Si -1.838 0.372 2.538", "Si -0.976 2.301 3.550", "Si -2.121 0.659 0.206", "Si 1.515 -0.692 -0.364", "F 0.266 1.547 -2.435", "O 0.669 -2.688 -3.669", "O -1.149 -3.531 -2.010", "O -0.809 -0.532 -3.817", "O -2.567 -1.437 -2.195", "H -0.464 3.968 -0.105", "H 1.900 4.411 -0.105", "H 1.595 4.134 3.182", "H 3.901 1.524 2.109", "H 2.945 1.016 4.259", "H 2.751 -1.932 2.229", "H -0.065 -1.553 4.427", "H -0.760 -2.641 2.406", "H -3.098 0.005 3.260", "H -1.923 3.443 3.385", "H -0.711 2.173 5.016", "H -2.679 2.072 0.253", "H -0.652 1.069 0.022", "H 0.340 -1.475 -0.816", "H 2.722 -1.251 -1.040", "H 1.571 -2.595 -3.314", "H -3.496 -1.523 -2.470", "H 0.757 -3.199 -4.492", "H -0.146 -1.299 -3.820", "H -0.377 -3.287 -2.628", "H -0.789 -3.625 -1.108", "H -1.588 -0.838 -3.212", "H -0.384 0.243 -3.377", "H -1.794 -2.714 -2.015", "H -2.549 -0.814 -1.374"], "saddle 3": ["F -0.584 -3.656 1.677", "Si -0.275 -2.499 0.552", "Si -0.211 -0.476 1.761", "Si -2.011 0.956 1.274", "Si -3.851 -0.318 0.571", "Si -3.394 -1.318 -1.503", "Si -2.831 0.333 -3.078", "Si -0.904 1.474 -2.388", "Si -1.412 2.533 -0.360", "Si 0.883 -0.020 -2.011", "Si -1.741 -2.972 -1.232", "F 1.274 -2.913 0.147", "O 2.708 2.571 1.164", "O 3.602 -1.595 0.855", "O 2.440 1.877 3.551", "O 3.453 0.539 -0.301", "H 1.093 0.176 1.488", "H -0.248 -0.842 3.206", "H -2.356 1.654 2.548", "H -5.047 0.562 0.444", "H -4.161 -1.362 1.589", "H -4.623 -2.035 -1.958", "H -2.588 -0.340 -4.388", "H -4.034 1.201 -3.255", "H -0.610 2.549 -3.387", "H -0.219 3.276 0.150", "H -2.519 3.526 -0.476", "H 0.732 -0.903 -3.232", "H 0.045 -0.874 -1.053", "H -2.416 -4.259 -0.895", "H -0.945 -3.186 -2.467", "H 3.018 1.781 0.603", "H 3.570 -0.590 0.306", "H 1.833 2.843 0.828", "H 2.596 2.262 2.170", "H 2.819 -2.126 0.583", "H 2.643 0.408 -0.989", "H 2.473 0.911 3.651", "H 3.158 2.220 4.108", "H 4.394 -2.092 0.582", "H 4.246 0.721 -0.836"]}, "run_times": ["search by a learned potential (OrbMol-v2) plus a model of solvation (41 atoms): 817 s on 32 vCPUs (AMD EPYC).", "convergence of saddles, with the descents to their ends, by B3LYP-D4 in C-PCM water, in PySCF, 20 runs (41 atoms): 260 to 6,646 s each on 32 vCPUs (AMD EPYC, Intel Xeon).", "relaxation of the lowest candidates by B3LYP-D4 in C-PCM water, in PySCF, 4 runs (41 atoms): 1,301 to 3,659 s each on 32 vCPUs (AMD EPYC, Intel Xeon).", "vibrations by B3LYP-D4 in C-PCM water, in PySCF, 26 runs (26 to 41 atoms): 731 to 2,761 s each on 32 vCPUs (AMD EPYC, Intel Xeon).", "search by a learned potential (OrbMol-v2) plus a model of solvation, 3 runs (15 to 28 atoms): 38 to 392 s each on 16 vCPUs (AMD EPYC).", "relaxation of the lowest candidates by B3LYP-D4 in C-PCM water, in PySCF, 2 runs (26 to 28 atoms): 123 to 742 s each on 16 vCPUs (AMD EPYC).", "relaxation of the lowest candidates by B3LYP-D4 in C-PCM water, in PySCF, 2 runs (2 to 15 atoms): 12 to 165 s each on 4 vCPUs (AMD EPYC, Intel Xeon).", "vibrations by B3LYP-D4 in C-PCM water, in PySCF, 2 runs (2 to 15 atoms): 7 to 311 s each on 4 vCPUs (AMD EPYC).", "search by a learned potential (OrbMol-v2) plus a model of solvation (2 atoms): 11 s on 4 vCPUs (AMD EPYC).", "def2-TZVPD single points in PySCF, in four functionals in SMD water, and in ωB97M-V also in C-PCM and a vacuum, 8 runs (41 atoms): 960 to 1,938 s each on 16 vCPUs (AMD EPYC, Intel Xeon).", "def2-TZVPD single points in PySCF, in four functionals in SMD water, and in ωB97M-V also in C-PCM and a vacuum, 2 runs (26 to 28 atoms): 487 to 640 s each on 8 vCPUs (AMD EPYC, Intel Xeon).", "def2-TZVPD single points in PySCF, in four functionals in SMD water, and in ωB97M-V also in C-PCM and a vacuum, 2 runs (2 to 15 atoms): 11 to 170 s each on 4 vCPUs (AMD EPYC)."]}